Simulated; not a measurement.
{"formula": "CrSn3Se6", "space_group": "R3", "property": "surface energy and work function", "of": {"face": "(0 0 0 1)", "terminations": ["Sn, with 3 Se at 1.04 Å beneath it as cut", "Sn, with 3 Se at 1.17 Å beneath it as cut"]}, "method": {"name": "r²SCAN+rVV10 on a slab", "program": "dft", "known_error": "In our r²SCAN tests on four faces of Fe and Ni, work functions were 0.25 to 1.0 eV too low, and Fe's mean surface energy matched measurement; other magnets' are untested."}, "notes": ["The slab was started in the crystal's magnetic order, and no other was tried at the face.", "The surface stress is rough: in our test on one face of a metal, it went from 0.8 to 1.9 N/m with the mesh and the thickness.", "The moments are sizes, for each element's outermost atoms, however deep those lie. Each is within a sphere whose radius is about 0.4 of its atom's shortest bond, so a change in that bond at the face changes the value by that alone.", "The cut breaks 14.8 Sn–Se (2.98 to 3.04 Å) bonds per nm², for the two new faces together.", "The slab's two sides differ, so its energy and stress are their means, and any pair of numbers is in the order of the terminations.", "The slab is bare and stoichiometric. A learned potential (PET-OMat) chose its cut and starting positions, from which r²SCAN+rVV10 relaxed it, with its middle held. A reconstruction may have been missed, and no other thickness was tried.", "The values leave out spin–orbit coupling.", "The remaining notes are on the crystal's structure and ground state.", "Without a U, r²SCAN+rVV10 can turn an insulating sulfide or selenide with moments into a metal, as r²SCAN did GaV₄S₈ in our tests, though most such metals had no gap in HSE06 either.", "r²SCAN+rVV10 can give a metal moments that are too large, or that the real one lacks, and can choose the wrong order."], "caution": "Some of these results are doubtful; see the notes after them.", "values": {"mean_surface_energy_J_per_m2": 0.26, "work_function_eV": [5.11, 5.02], "mean_tensile_surface_stress_averaged_over_directions_N_per_m": 1.3, "outer_atoms_move_out_from_slab_middle_A": [{"Sn": -0.06}, {"Sn": -0.12}], "moment_within_spheres_of_topmost_atoms_μB": [{"Cr": 2.79}, {"Cr": 2.89}], "their_moment_within_spheres_in_the_crystal_μB": [{"Cr": 2.82}, {"Cr": 2.82}]}, "structure": {"cell": {"a": 6.834, "c": 18.906}, "sites": [["Cr", "3a", 0, 0, 0], ["Sn", "3a", 0, 0, 0.2023], ["Sn", "3a", 0, 0, 0.4791], ["Sn", "3a", 0, 0, 0.6781], ["Se", "9b", 0.0493, 0.3426, 0.5908], ["Se", "9b", 0.0557, 0.6889, 0.7507]], "relaxed_in": "r²SCAN+rVV10", "starting_structure": "a calculated one from the Alexandria database", "slab": {"atoms": 20, "thickness_A": 12.6, "surface_cell": {"a": 6.83, "b": 6.83, "gamma": 120.0}}}, "ground_state": {"method": "r²SCAN+rVV10", "program": "dft", "energy_above_hull_meV_per_atom": 105, "magnetic_order": "ferromagnetic"}, "notes_on_the_results": {"notes": ["The atoms of so soft a crystal can stay where the learned potential left them, with forces under the limit, so the outer atoms' moves are unsure."]}, "run_times": {"this_property": ["The learned potential PET-OMat, first guess at the structure, which DFT may not use (10 atoms): 35 s on 4 vCPUs (AMD EPYC).", "The learned potential PET-OMat, screening and relaxations of candidate slabs, 3 runs (at most 96 atoms): from 65 s (1 face) to 4.1 min (14 faces) on 16 vCPUs (AMD EPYC), summing to 6.5 min.", "r²SCAN+rVV10 relaxation in a fixed cell, 5 runs (spin-polarised, cell with vacuum): from 66 s (20 atoms, 36 k-points, 6 steps) to 7.8 min (40 atoms, 15 k-points, 9 steps) on 16 vCPUs, summing to 22 min.", "r²SCAN+rVV10 single point, 10 runs (spin-polarised): from 42 s (20 atoms, 64 k-points, cell with vacuum) to 8.6 min (40 atoms, 40 k-points, cell with vacuum) on 16 vCPUs, summing to 43 min.", "Together these used 19 vCPU-hours.", "These runs were for 5 cuts of its faces together."]}}